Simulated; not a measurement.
{"formula": "Sr2NiAuP2", "space_group": "P-6m2", "property": "relaxed structure and formation energy", "method": {"name": "r²SCAN", "program": "dft", "known_error": "On compounds other than oxides and halides in our tests, it missed measured formation enthalpies by 0.06 eV per atom and volumes by 1.6% on average. Its competing phases and elements may have used any of our builds. Put on one zero, their energies agreed within 0.13 meV per atom in nine of ten, but about one magnetic run in fifty ended in another state."}, "notes": ["A learned potential took the relaxation's first steps, and DFT finished it. No distortion of lower symmetry was looked for, except any that an order of spins or orbitals brings, so the crystal may be unstable against one.", "The values with spin–orbit coupling rest on a further run, with no atom moved. All the others leave it out.", "The hull is built from a list of measured and predicted phases of these elements, in the same method. Most of those were relaxed by a learned potential and then loosely by DFT, which in a few left the potential's cell as it was.", "In our tests the cohesive energies of 22 transition metals missed by 0.4 eV per atom on average, and a compound carries its elements' errors in proportion.", "The states at the Fermi level are averaged over about 0.1 eV.", "A label such as P1 counts that element's sites, in the structure's order.", "Our list of phases has no other structure of this formula, so none was compared."], "values": {"formation_energy_eV_per_atom": -0.96, "energy_above_hull_meV_per_atom": 68, "cohesive_energy_eV_per_atom": 4.03, "band_gap_eV": 0.0, "states_at_fermi_level_per_eV_per_atom": 0.28, "unenhanced_sommerfeld_coefficient_mJ_per_K2_per_mol_of_atoms": 0.66, "density_g_per_cm3": 6.3, "volume_Å3_per_atom": 21.65, "magnetic_order": "none", "formation_energy_with_spin_orbit_eV_per_atom": -0.969, "band_gap_with_spin_orbit_eV": 0.0, "states_at_fermi_level_with_spin_orbit_per_eV_per_atom": 0.29, "dimensions_of_bonding": 3, "is_polar": false, "nearest_neighbours_Å": {"Au–P": 2.38, "Ni–P": 2.38, "Sr–Ni": 3.16}, "neighbours": {"Sr": "3 Ni at 3.16 Å, 6 P (3 at 3.16 and 3 at 3.33 Å) and 3 Au at 3.33 Å [SrP₆ octahedron, angles 77 to 101°]", "Ni": "3 P at 2.38 Å and 6 Sr at 3.16 Å [NiP₃ trigonal plane]", "Au": "3 P at 2.38 Å and 6 Sr at 3.33 Å [AuP₃ trigonal plane]", "P1": "3 Au at 2.38 Å and 6 Sr at 3.33 Å [PAu₃Sr₆ tricapped trigonal prism]", "P2": "3 Ni at 2.38 Å and 6 Sr at 3.16 Å"}, "lowest_mixture_of_other_formulas": [{"formula": "SrAuP", "space_group": "P6_3/mmc", "share_of_atoms": 0.5, "formation_energy_eV_per_atom": -1.051, "structure_is_from": "the Materials Project"}, {"formula": "SrNiP", "space_group": "Cmce", "share_of_atoms": 0.5, "formation_energy_eV_per_atom": -1.005, "structure_is_by_analogy": true}], "energy_above_that_mixture_meV_per_atom": 68}, "structure": {"cell": {"a": 4.126, "c": 8.814}, "sites": [["Sr", "2g", 0, 0, 0.2359], ["Ni", "1c", "1/3", "2/3", 0], ["Au", "1f", "2/3", "1/3", 0.5], ["P", "1d", "1/3", "2/3", 0.5], ["P", "1e", "2/3", "1/3", 0]], "relaxed_in": "r²SCAN", "before_relaxation": {"source": "a calculated one from the Open Quantum Materials Database", "space_group": "P-6m2", "cell": {"a": 4.145, "c": 8.868}, "sites": [["Sr", "2g", 0, 0, 0.2343], ["Ni", "1c", "1/3", "2/3", 0], ["Au", "1f", "2/3", "1/3", 0.5], ["P", "1d", "1/3", "2/3", 0.5], ["P", "1e", "2/3", "1/3", 0]]}}, "notes_on_the_results": {"notes": ["Through its 6 P, Sr shares faces with 2 Sr, edges with 6 Sr, 3 Ni and 3 Au, and corners with 12 Sr (Sr–P–Sr 136 to 138°), 3 Ni and 3 Au. Through its 3 P, Ni shares edges with 6 Sr, and corners with 6 Sr and 6 Ni (Ni–P–Ni 120°). Through its 3 P, Au shares edges with 6 Sr, and corners with 6 Sr and 6 Au (Au–P–Au 120°).", "The formation energy is relative to fcc Sr (ferromagnetic in r²SCAN, unlike the real metal; the moments lower that metal by about 8 meV per Sr atom), ferromagnetic fcc Ni, fcc Au and black P (measured enthalpies usually start from red P or else from white P, which lies higher).", "Weak moments appear on a coarse mesh of k-points, but not on the finest."]}, "run_times": {"relaxation_and_ground_state": ["The learned potential PET-OMat, first guess at the structure, which DFT may not use (6 atoms): 9 s on 4 vCPUs (AMD EPYC).", "r²SCAN single point, 9 runs: from 7 s (6 atoms, 324 k-points, light settings) to 31 s (12 atoms, 162 k-points, spin-polarised, light settings) on 4 vCPUs (AMD EPYC), summing to 2.7 min.", "r²SCAN single point, 2 runs (12 atoms, 200 k-points, spin-polarised, light settings): 21 to 26 s each on 16 vCPUs (AMD EPYC).", "r²SCAN relaxation, 3 runs (6 atoms, 5 steps): from 11 s (864 k-points) to 12 s (405 k-points, spin-polarised) on 16 vCPUs (AMD EPYC), summing to 35 s.", "r²SCAN single point with band energies (6 atoms, 500 k-points, bands at 158 k-points): 17 s on 4 vCPUs (AMD EPYC).", "r²SCAN single point with density of states (6 atoms, 196 k-points, 1,568-point k-mesh for the density of states): 19 s on 4 vCPUs (AMD EPYC).", "r²SCAN+SOC single point with density of states (6 atoms, 196 k-points, 1,568-point k-mesh for the density of states): 13 s on 16 vCPUs (AMD EPYC).", "Together these used 39 vCPU-minutes."]}}